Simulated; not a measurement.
{"formula": "YbCu4Al8", "space_group": "I4/mmm", "property": "Raman spectrum", "method": {"name": "harmonic modes at Γ, from force constants by perturbation theory in r²SCAN", "program": "The DFT code, with our own scripts for the modes and their symmetries", "known_error": "In our tests on 8 metals, half of 23 measured Raman lines were met within 2.1%, but three were 13 to 15% off."}, "notes": ["The lines' areas aren't calculated.", "The k-points can move a metal's low modes far: in our tests a denser mesh raised one by half in one metal, and made a large imaginary one real in another.", "The values leave out spin–orbit coupling.", "The remaining notes are on the crystal's structure and ground state.", "r²SCAN binds trivalent Yb too weakly, by about 0.6 eV for each Yb atom beyond its usual error, and divalent YbCl₂ by 0.4, in our tests against measurement. It also puts Yb's filled 4f levels too high, which narrows the gap of a compound of divalent Yb or closes it."], "caution": "Some of these results are doubtful; see the notes after them.", "structure": {"cell": {"a": 8.73, "c": 5.078}, "sites": [["Yb", "2a", 0, 0, 0], ["Cu", "8f", 0.25, 0.25, 0.25], ["Al", "8i", 0.3472, 0, 0], ["Al", "8j", 0.2811, 0.5, 0]], "relaxed_in": "r²SCAN", "starting_structure": "a calculated one from the Materials Project"}, "values": {"lines_allowed_by_symmetry": 8, "strongest_line_cm-1": null, "strongest_line_percent_of_area": null, "strongest_line_efficiency_1e-9_per_cm_per_sr": null, "total_efficiency_1e-9_per_cm_per_sr": null, "lines": [{"frequency_cm-1": 164, "symmetry": "Eg", "kinetic_energy_and_motion": "Al 100%"}, {"frequency_cm-1": 174, "symmetry": "B1g", "kinetic_energy_and_motion": "Al 100%"}, {"frequency_cm-1": 255, "symmetry": "B2g", "kinetic_energy_and_motion": "Al 100%"}, {"frequency_cm-1": 301, "symmetry": "A1g", "kinetic_energy_and_motion": "Al 100%"}, {"frequency_cm-1": 316, "symmetry": "Eg", "kinetic_energy_and_motion": "Al 100%"}, {"frequency_cm-1": 336, "symmetry": "B1g", "kinetic_energy_and_motion": "Al 100%"}, {"frequency_cm-1": 352, "symmetry": "A1g", "kinetic_energy_and_motion": "Al 100%"}, {"frequency_cm-1": 395, "symmetry": "B2g", "kinetic_energy_and_motion": "Al 100%"}], "optical_modes_by_where_symmetry_allows_them": {"Raman": "2A1g + 2B1g + 2B2g + 2Eg", "infrared": "4A2u + 7Eu", "neither Raman nor infrared": "A1u + 2A2g + 2B1u + 3B2u"}}, "ground_state": {"method": "r²SCAN", "program": "dft", "energy_above_hull_meV_per_atom": 0, "magnetic_order": "none"}, "notes_on_the_results": {"notes": ["In r²SCAN the crystal has no gap, so any laser would be in resonance.", "A separate calculation of its harmonic spectrum, by frozen waves, found no imaginary mode at its own wavevectors.", "The remaining notes are on the crystal's structure and ground state.", "Spin–orbit coupling takes the ground state's density of states at the Fermi level from 0.24 to 0.31 per eV per atom."]}, "run_times": {"this_property": ["r²SCAN DFPT Γ-point phonons with their ground state (13 atoms, 500 k-points): 19 min on 16 vCPUs (Intel Xeon)."]}}